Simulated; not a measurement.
{"formula": "NdPO4", "space_group": "P2_1/c", "property": "the elastic constants, and the bulk, shear and Young's moduli", "method": {"name": "small strains, starting from the crystal as relaxed in rVV10", "program": "VASP 6.6.1", "run_in": "rVV10", "as_run": ["VASP strained the relaxed crystal, in rVV10."], "in_general": "The cell is strained slightly along each independent direction, its atoms are relaxed, and the elastic constants are read from the stresses, in the ground state's own method and magnetic order. The moduli are Hill's means for a dense polycrystal at 0 K. They say how a perfect crystal gives at first, and nothing of when it yields or breaks. Our DFT code, VASP or ABINIT gives the forces and stresses, and our own scripts fit the constants to them. Outside our DFT code they also relax the atoms, and they correct VASP's stress for its cutoff.", "caveats": ["Our PAW files hold the 4f electrons of Nd in the core, as those of a trivalent ion, so its 4f moments and levels are left out unless a method treats that shell by name."]}, "notes": ["VASP strained the relaxed crystal, in rVV10."], "structure": {"cell": {"a": 6.483, "b": 7.033, "c": 8.226, "beta": 126.35}, "sites": [["Nd", "4e", 0.182, 0.1573, 0.2812], ["P", "4e", 0.3107, 0.6619, 0.1978], ["O", "4e", 0.118, 0.6668, 0.6183], ["O", "4e", 0.1913, 0.5046, 0.2514], ["O", "4e", 0.3363, 0.6044, 0.0274], ["O", "4e", 0.4109, 0.2115, 0.1232]], "relaxed_in": "rVV10", "starting_structure": "a measured one from the Crystallography Open Database"}, "values": {"bulk_modulus_in_GPa": 121, "shear_modulus_in_GPa": 59, "Young's_modulus_in_GPa": 151}, "notes_on_the_results": {"notes": ["Elastic constants in GPa (atoms relaxed under strains of about 1%, x along a and y in the plane of a and b): C₁₁ = 255, C₁₂ = 68.5, C₁₃ = 70.8, C₂₂ = 227, C₂₃ = 74.4, C₃₃ = 199, C₄₄ = 54.4, C₅₅ = 47.4, C₆₆ = 50.1, C₁₅ = −0.4, C₂₅ = −17.7, C₃₅ = −14.5, C₄₆ = −13.6.", "A polycrystal, by Hill's mean: bulk modulus 121 GPa, shear modulus 58.6 GPa, Young's modulus 151 GPa, Poisson's ratio 0.29."]}, "run_times": {"this_calculation": ["The learned potential PET-OMat, finite-difference Hessian to precondition DFT's relaxation, 9 runs (24 atoms): 12 to 16 s each on 4 vCPUs (AMD EPYC), summing to 2.1 min.", "VASP, rVV10 relaxation in a fixed cell for the elastic constants, 9 runs (24 atoms, 60 k-points): from 3.3 min (2 steps) to 7.0 min (4 steps) on 32 vCPUs, summing to 45 min.", "Together these used 24 vCPU-hours."]}}